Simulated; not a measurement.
{"formula": "CaGaSn2", "space_group": "I4/mmm", "property": "plasma frequency and Fermi velocity", "method": {"name": "r²SCAN", "program": "The DFT code and BoltzTraP2 26.3.1", "known_error": "In our tests on 28 metals, its plasma frequencies missed the measured ones by 13% in the median and were mostly too high, most of all in the magnets Fe and FeSn, at 1.7 and 2.6 times the measured."}, "notes": ["BoltzTraP2 interpolated the bands from 3520 irreducible k-points. The sums over the Fermi surface are at 300 K, without spin–orbit coupling. The plasma frequency is Drude's, unscreened. All electrons are taken to have one mean free path λ, which isn't calculated. Correlations that make electrons heavier are left out.", "The remaining notes are on the crystal's structure and ground state.", "r²SCAN puts grey tin, the reference for Sn, about 0.1 eV per atom too far below white tin, the metal (against the real difference in Mehl et al., arXiv:2010.07168). So a metal's formation energy can be about 0.1 eV too high for each Sn atom, as our fit to measured intermetallics also finds, with a wide scatter. That changes its energy above the hull only where elemental Sn is a competing phase."], "structure": {"cell": {"a": 4.464, "c": 9.902}, "sites": [["Ca", "2a", 0, 0, 0], ["Ga", "2b", 0, 0, 0.5], ["Sn", "4d", 0, 0.5, 0.25]], "relaxed_in": "r²SCAN", "starting_structure": "a calculated one from the Alexandria database"}, "values": {"plasma_frequency_eV": 6.91, "rms_fermi_velocity_1e5_m_per_s": 10.4, "resistivity_times_mean_free_path_1e-16_ohm_m2": 11.1, "lowest_plasma_frequency_eV": 6.32, "highest_plasma_frequency_eV": 7.19, "resistivity_times_mean_free_path_along_best_axis_1e-16_ohm_m2": 10.5, "resistivity_times_mean_free_path_along_worst_axis_1e-16_ohm_m2": 12.6}, "ground_state": {"method": "r²SCAN", "program": "dft", "energy_above_hull_meV_per_atom": 128, "magnetic_order": "none"}, "notes_on_the_results": {"notes": ["The plasma frequency is 7.19 eV in the ab plane and 6.32 along c, with a root mean square of 6.91. On their own k-mesh, these sums have 0.42 states per eV and atom at the Fermi level.", "The resistivity times λ is 10.5 × 10⁻¹⁶ Ω m² in the ab plane and 12.6 along c, with a harmonic mean of 11.1."]}, "run_times": {"this_property": ["r²SCAN single point with band energies, 7 runs (4 atoms, 512 k-points): from 14 s (bands at 89 k-points) to 30 s (bands at 320 k-points) on 4 vCPUs, summing to 2.5 min.", "r²SCAN single point with band energies, 2 runs (4 atoms, 512 k-points): 6 s (bands at 1,224 k-points) and 33 s (bands at 3,520 k-points) on 16 vCPUs.", "BoltzTraP2, band interpolation and Boltzmann transport, 4 runs (4 atoms, 4 bands): from 10 s (89 irreducible k-points) to 17 s (1,224 irreducible k-points) on 4 vCPUs (Intel Xeon), summing to 48 s.", "BoltzTraP2, band interpolation and Boltzmann transport (4 atoms, 4 bands, 3,520 irreducible k-points): 62 s on 32 vCPUs (Intel Xeon).", "Together these used 57 vCPU-minutes."]}}